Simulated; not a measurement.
{"material": "Al0.75Sc0.25N with Lu on 12.5% of the cation sites, stress-free", "series": ["Al0.75Sc0.25N with 6 X on cation sites, in a cell of 48 formula units, stress-free: the element X changes", "Al0.75Sc0.25N with n Lu on cation sites, in a cell of 48 formula units, stress-free: the number n changes", "Wurtzites with 6 Lu on cation sites, in a cell of 48 formula units, stress-free: the host changes"], "method": "Plane-wave PAW DFT in our DFT code, with static nuclei, in a neutral periodic cell of 48 formula units, Al30Sc12Lu6N48. Structures were searched with the learned potential PET-MAD, which also proposed the steps, and relaxed on r²SCAN+rVV10's forces at the k-point (¼, ¼, ¼). Values in r²SCAN, PBEsol and LDA are each relaxed again in that functional, on its own lattice, and HSE06's are single points on the r²SCAN+rVV10 structures. Energies, gaps and charges are taken on four k-points that include Γ, after a search for lower electronic states, which also tries spin in the main method, and in the others if the gap is narrow. A gap is between the last filled and the first empty level there, a defect's included. The smooth cutoff is centred at 570 eV, or 510 eV in HSE06. The cell's size and c/a are free, and it keeps its hexagonal shape. The cations are in one fixed quasi-random arrangement. Coordinations are Hoppe's effective ones, with their weighted bond lengths. The dopants' and vacancies' sites aren't searched again in the reversed state, so it can differ in energy. Uniform reversal is a climbing elastic band on which the columns of atoms along c are held in step. The atoms are otherwise free. A barrier is its top over the starting state. That top wasn't tested for a second unstable direction, so a lower way may lie beside it. The polarisation is half the charge that a reversal moves along c, by Berry phases. Those phases, and the images' and the reversed state's energies, are at (¼, ¼, ¼). The steepest slope is the field along c at which the band's own path would run downhill throughout. Nothing is relaxed in a field, so it only estimates the intrinsic coercive field. Real films switch by nuclei and moving walls, at lower fields. The free path holds no atoms, and its barrier depends on the cell's size. It was searched with PET-MAD, on which its way between the saddles rests. The other methods have only the saddle that is highest in the main one.", "known_errors": ["The checks against measurements give mean differences, for r²SCAN+rVV10 unless another method is named. Our marks were set beforehand. A value's is in brackets, and changes between compositions or stresses have to be within 50% of their size, with 80% going the right way.", "The polarisation, against the remanent one of AlScN, AlBN, AlYN, AlGdN, GaScN and ZnMgO films: 7% off on 15 values (mark 10%); the changes are 37% off; 6 of 6 go the right way. This met our marks.", "The steepest slope of a uniform reversal's energy against its polarisation, in stress-free cells, against alloy films' coercive fields: 4.0 times as large on 9 values (mark 50%). This missed our marks. In clamped AlScN it's 6 times. Films switch by nuclei and moving walls.", "That slope's relative changes, against those of coercive fields: the changes are 39% off; 12 of 14 go the right way. This met our marks.", "Barriers have no measured values. Other dopants weren't checked, nor the effects of vacancies.", "VASP's r²SCAN+rVV10 differs by 1% on 6 barriers (of 228 meV per formula unit on average).", "In undoped crystals, on 24 barriers (of 409 meV per formula unit on average), the differences from the RPA are 3% for r²SCAN+rVV10, 4% for r²SCAN, 8% for PBEsol, 4% for LDA and 2% for HSE06.", "The free path is searched twice, the second time harder, and the lower sound one is kept. ", "Our DFT code warns that the Berry phases' mesh is coarse, but 2×2×4 k-points changed 7 polarisations by 0.2% at most.", "Another quasi-random arrangement of the dopants changed 12 uniform barriers by 4% on average, and 19 meV per formula unit at most."], "starting_state": {"r²SCAN+rVV10": {"a_A": 3.308, "c_A": 5.005, "c_over_a": 1.513, "mean_u": 0.3991, "least_and_most_buckling_of_a_column_A": [0.3, 0.63], "volume_per_cation_site_A3": 23.72, "by_element": {"Al": {"coordination": 4.0, "bond_A": 1.91, "bader_charge_e": 2.49}, "Lu": {"coordination": 4.1, "bond_A": 2.162, "bader_charge_e": 1.93}, "Sc": {"coordination": 4.0, "bond_A": 2.088, "bader_charge_e": 1.88}, "N": {"coordination": 3.7, "bond_A": 1.959, "bader_charge_e": -2.27}}}, "gap_eV": {"r²SCAN+rVV10": 3.63, "HSE06": 4.53}}, "uniform_reversal": {"by the layered hexagonal structure": {"motion": "Each buckled layer flattens, and buckles the other way.", "barrier_meV_per_formula_unit": {"r²SCAN+rVV10": 97.7, "r²SCAN": 107.3, "PBEsol": 65.6, "LDA": 59.6, "HSE06": 98.9}, "polarisation_uC_per_cm2": {"r²SCAN+rVV10": 104.2, "r²SCAN": 105.2, "PBEsol": 102.1, "LDA": 102.1}, "steepest_slope_as_a_field_there_and_back_MV_per_cm": {"r²SCAN+rVV10": [13.6, 13.2], "r²SCAN": [14.5, 14.3], "PBEsol": [9.8, 9.6], "LDA": [9.3, 9.0]}, "reversed_state's_energy_meV_per_formula_unit": {"r²SCAN+rVV10": 7.9, "r²SCAN": 7.6, "PBEsol": 6.8, "LDA": 7.4}, "r²SCAN+rVV10": {"anions'_mean_travel_against_the_cations_A": 1.016, "effective_charge_of_an_anion_over_that_travel_e": -3.04, "images": {"charge_switched_uC_per_cm2": [0.0, 7.3, 16.7, 29.6, 47.5, 71.8, 102.2, 129.5, 156.8, 176.8, 191.0, 201.0, 208.3], "energy_meV_per_formula_unit": [0.0, 5.7, 22.2, 47.8, 75.9, 93.1, 94.6, 97.0, 85.5, 58.2, 31.0, 13.7, 7.9], "largest_force_left_eV_per_A": 0.03}}, "top": {"r²SCAN+rVV10": {"a_A": 3.453, "c_A": 4.407, "c_over_a": 1.276, "mean_u": 0.5231, "least_and_most_buckling_of_a_column_A": [-0.13, -0.06], "volume_per_cation_site_A3": 22.75, "by_element": {"Al": {"coordination": 4.2, "bond_A": 1.965, "bader_charge_e": 2.5}, "Lu": {"coordination": 4.8, "bond_A": 2.185, "bader_charge_e": 1.92}, "Sc": {"coordination": 4.7, "bond_A": 2.117, "bader_charge_e": 1.88}, "N": {"coordination": 4.2, "bond_A": 2.016, "bader_charge_e": -2.27}}}, "gap_eV": {"r²SCAN+rVV10": 1.97, "HSE06": 2.8}}}}, "lowest_free_path_found": {"search": "PET-MAD relaxed 10 paths, towards 1 reversed state. The one that was kept, by its r²SCAN+rVV10 top, began as the route by the layered hexagonal structure, taken by single columns. It has 19 high summits in PET-MAD, of which r²SCAN+rVV10 refined 1.", "barrier_meV_per_formula_unit": {"r²SCAN+rVV10": 60.0, "r²SCAN": 59.0, "PBEsol": 54.3, "LDA": 54.6, "HSE06": 56.1}, "r²SCAN+rVV10": {"barrier_eV_per_cell": 2.88, "barrier_over_the_lowest_uniform_one": 0.61, "columns_at_the_top": {"under a fifth of the way": 15, "on their way": 1, "over four fifths of the way": 8}}, "top": {"r²SCAN+rVV10": {"a_A": 3.343, "c_A": 4.926, "c_over_a": 1.474, "mean_u": 0.4713, "least_and_most_buckling_of_a_column_A": [-0.57, 0.59], "volume_per_cation_site_A3": 23.83, "by_element": {"Al": {"coordination": 3.9, "bond_A": 1.906, "bader_charge_e": 2.49}, "Lu": {"coordination": 4.3, "bond_A": 2.181, "bader_charge_e": 1.95}, "Sc": {"coordination": 4.1, "bond_A": 2.096, "bader_charge_e": 1.89}, "N": {"coordination": 3.6, "bond_A": 1.957, "bader_charge_e": -2.27}}}, "gap_eV": {"r²SCAN+rVV10": 2.79, "HSE06": 3.66}}}, "changes": {"from": "AlN with Sc on 25% of the cation sites, stress-free", "the barrier to uniform reversal by the layered hexagonal structure, in meV per formula unit": {"r²SCAN+rVV10": -19.7, "r²SCAN": -19.5, "PBEsol": -19.8, "LDA": -20.2, "HSE06": -16.4, "methods_agree_on_the_sign": "yes"}, "the barrier on the lowest free path found, in meV per formula unit": {"r²SCAN+rVV10": -15.2, "r²SCAN": -14.2, "PBEsol": -17.1, "LDA": -18.8, "HSE06": -16.2, "methods_agree_on_the_sign": "yes"}, "the polarisation that reverses by the layered hexagonal structure, in μC/cm²": {"r²SCAN+rVV10": -12.7, "r²SCAN": -12.1, "PBEsol": -13.5, "LDA": -14.5, "methods_agree_on_the_sign": "yes"}}, "r²SCAN+rVV10_structure_at_the_top_by_the_layered_hexagonal_structure": {"cell_A": [[10.359, 0.0, 0.0], [0.0, 11.961, 0.0], [0.0, 0.0, 8.814]], "fractional_positions": {"Al": "0.9974 0.0011 0.9694; 0.1605 0.2427 0.9715; 0.9969 0.1588 0.2148; 0.1714 0.4117 0.2093; 0.9917 0.0007 0.4670; 0.9954 0.1546 0.7203; 0.0000 0.4978 0.9762; 0.1589 0.9233 0.2246; 0.0030 0.4999 0.4613; 0.1633 0.7554 0.4692; 0.9958 0.6710 0.7198; 0.1564 0.9185 0.7113; 0.3352 0.1655 0.2127; 0.4978 0.4114 0.2207; 0.5088 0.2455 0.4623; 0.3360 0.5024 0.9708; 0.5031 0.7561 0.9624; 0.5024 0.9218 0.2207; 0.5004 0.7565 0.4735; 0.5061 0.9184 0.7157; 0.8409 0.2405 0.9673; 0.6713 0.1627 0.2248; 0.6686 0.0033 0.4655; 0.8322 0.2363 0.4692; 0.6714 0.1590 0.7131; 0.8302 0.7575 0.9641; 0.8338 0.9251 0.2157; 0.6647 0.4989 0.4606; 0.6643 0.6735 0.7170; 0.8334 0.9242 0.7226", "Lu": "0.1634 0.2450 0.4645; 0.1639 0.4174 0.7308; 0.9968 0.6682 0.2212; 0.8357 0.4106 0.7160; 0.6704 0.5057 0.9766; 0.8294 0.7582 0.4809", "Sc": "0.1582 0.7554 0.9661; 0.3273 0.9942 0.9731; 0.5067 0.2487 0.9786; 0.3355 0.9935 0.4684; 0.3378 0.1618 0.7247; 0.5060 0.4147 0.7149; 0.3356 0.6738 0.2184; 0.3354 0.5029 0.4647; 0.3349 0.6779 0.7190; 0.6698 0.9993 0.9736; 0.8384 0.4019 0.2244; 0.6597 0.6768 0.2232", "N": "0.9966 0.0006 0.2303; 0.1654 0.2444 0.2152; 0.9869 0.1556 0.4801; 0.1597 0.4235 0.4738; 0.9982 0.9974 0.7328; 0.1525 0.2345 0.7418; 0.9983 0.1610 0.9835; 0.1685 0.4170 0.9866; 0.0128 0.4885 0.2268; 0.1682 0.7663 0.2349; 0.0103 0.6605 0.4876; 0.1484 0.9163 0.4769; 0.9974 0.5169 0.7385; 0.1511 0.7603 0.7255; 0.9835 0.6624 0.9732; 0.1506 0.9235 0.9862; 0.3320 0.0018 0.2289; 0.5028 0.2453 0.2321; 0.3511 0.1666 0.4778; 0.5105 0.4070 0.4714; 0.3312 0.9836 0.7265; 0.5179 0.2410 0.7301; 0.3260 0.1693 0.9832; 0.4891 0.4195 0.9875; 0.3345 0.4913 0.2250; 0.4973 0.7676 0.2371; 0.3321 0.6837 0.4797; 0.5154 0.9155 0.4798; 0.3408 0.5067 0.7343; 0.5125 0.7614 0.7268; 0.3434 0.6681 0.9779; 0.4995 0.9102 0.9842; 0.6668 0.0013 0.2338; 0.8362 0.2307 0.2382; 0.6670 0.1642 0.4741; 0.8365 0.4132 0.4713; 0.6659 0.0003 0.7271; 0.8343 0.2265 0.7263; 0.6830 0.1699 0.9903; 0.8503 0.4009 0.9828; 0.6590 0.4955 0.2359; 0.8259 0.7696 0.2262; 0.6499 0.6609 0.4838; 0.8302 0.9363 0.4872; 0.6667 0.5151 0.7233; 0.8305 0.7576 0.7354; 0.6653 0.6866 0.9767; 0.8442 0.9163 0.9777"}}, "run_times": ["one route's r²SCAN+rVV10 relaxations and elastic bands in our DFT code, with starts and steps from PET-MAD (96 atoms): 1,320 s on 8 vCPUs (Intel Xeon).", "a search for paths with PET-MAD, and its r²SCAN+rVV10 saddles in our DFT code, 2 runs (96 atoms): 7,497 to 16,768 s each on 8 vCPUs (Intel Xeon).", "r²SCAN+rVV10 single points in our DFT code, with a search for lower electronic states and Bader charges (96 atoms): 884 s on 8 vCPUs (Intel Xeon).", "the phases, bands and saddle relaxed again in r²SCAN, in our DFT code, with steps from PET-MAD (96 atoms): 953 s on 8 vCPUs (Intel Xeon).", "r²SCAN single points in our DFT code, with a search for lower electronic states (96 atoms): 497 s on 8 vCPUs (Intel Xeon).", "the phases, bands and saddle relaxed again in PBEsol, in our DFT code, with steps from PET-MAD (96 atoms): 533 s on 8 vCPUs (Intel Xeon).", "PBEsol single points in our DFT code, with a search for lower electronic states (96 atoms): 77 s on 8 vCPUs (AMD EPYC).", "the phases, bands and saddle relaxed again in LDA, in our DFT code, with steps from PET-MAD (96 atoms): 813 s on 8 vCPUs (Intel Xeon).", "LDA single points in our DFT code, with a search for lower electronic states (96 atoms): 263 s on 8 vCPUs (Intel Xeon).", "HSE06 single points in our DFT code, with a search for lower electronic states (96 atoms): 1,363 s on 16 vCPUs (AMD EPYC 9R45).", "r²SCAN+rVV10 single points in our DFT code, with a search for lower electronic states and Berry phases (96 atoms): 2,035 s on 8 vCPUs (Intel Xeon).", "r²SCAN single points in our DFT code, with a search for lower electronic states and Berry phases (96 atoms): 637 s on 8 vCPUs (Intel Xeon).", "PBEsol single points in our DFT code, with a search for lower electronic states and Berry phases (96 atoms): 231 s on 8 vCPUs (AMD EPYC 9755).", "LDA single points in our DFT code, with a search for lower electronic states and Berry phases (96 atoms): 345 s on 8 vCPUs (Intel Xeon)."]}